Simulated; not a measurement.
{"formula": "La2PtCuGe4", "space_group": "Amm2", "property": "Bader charges", "method": {"name": "r²SCAN, with Bader's analysis of the density", "program": "our DFT code", "known_error": "In our tests on over 100 crystals, our DFT code's and VASP's mean charges of an element differed by 0.01 e in the median, and by about 0.3 e at most, in perchlorates, where our DFT code's match a calculation with all the electrons."}, "notes": ["Sites are numbered by element in the order of the structure's list, and are given only where an element's atoms differ by 0.05 e or more.", "A Bader charge is not an oxidation state: in a salt it's usually smaller, and in an alloy it also counts how the atoms share the space.", "Our own script averages the atoms' charges, and gives any maximum of the density on a bond between two like atoms of a non-metal or metalloid to those atoms.", "Electrons between the atoms, as in an electride, count as an atom's unless the density has a maximum there.", "The values leave out spin–orbit coupling."], "values": {"mean_charges_e": {"La": 1.56, "Pt": -1.26, "Cu": -0.31, "Ge": -0.39}, "charges_of_unlike_sites_e": {"La1": 1.53, "La2": 1.58, "Ge1": -0.08, "Ge2": -0.59, "Ge3": -0.82, "Ge4": -0.06}, "mean_basin_volumes_Å3": {"La": 22.3, "Pt": 23.1, "Cu": 15.1, "Ge": 20.7}}, "structure": {"cell": {"a": 4.353, "b": 4.403, "c": 17.265}, "sites": [["La", "2a", 0, 0, 0], ["La", "2b", 0.5, 0, 0.215], ["Pt", "2a", 0, 0, 0.7917], ["Cu", "2b", 0.5, 0, 0.4338], ["Ge", "2a", 0, 0, 0.3623], ["Ge", "2a", 0, 0, 0.6484], ["Ge", "2b", 0.5, 0, 0.572], ["Ge", "2b", 0.5, 0, 0.8637]], "relaxed_in": "r²SCAN", "starting_structure": "a calculated one from the Open Quantum Materials Database"}, "ground_state": {"method": "r²SCAN", "program": "our DFT code", "energy_above_hull_meV_per_atom": 2, "magnetic_order": "none"}, "run_times": {"this_property": ["Our DFT code, r²SCAN single point with Bader charges (8 atoms, 512 k-points): 49 s on 4 vCPUs (AMD EPYC)."]}}